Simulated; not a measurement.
{"formula": "Tl5NbS4Cl2", "space_group": "Amm2", "property": "refractive index and optical absorption", "method": {"name": "r²SCAN+rVV10 by independent particles, moved to HSE06's gap, without excitons, local fields, phonons or spin–orbit coupling", "program": "dft", "known_error": "In our tests on 54 crystals with direct gaps over 1.2 eV, it missed the refractive index measured below the gap by 3% on average, while Abbe numbers were about a quarter too high, and absorption near the edge was often only half the measured."}, "notes": ["If p, d or f levels of Tl form a band edge, spin–orbit coupling mixes them, which can brighten a weak or forbidden transition, though not one that parity forbids, and can shrink the spread between polarisations.", "The onsets share the error of HSE06's gap. We have no test on such crystals, and in our tests on other compounds of early transition metals HSE06 was usually wider than the measured gap, mostly an edge of absorption, by 0.4 to 1.0 eV.", "In our tests on five halides of Tl or Pb, HSE06's gap with the coupling was 0.4 to 1.0 eV narrower than the measured one.", "Coordinates of k are in the reciprocal axes of the conventional cell.", "The remaining notes are on the crystal's structure and ground state.", "The gap in r²SCAN+rVV10 is typically 20 to 30% too narrow, by our tests.", "With spin–orbit coupling a gap in r²SCAN+rVV10 is usually too narrow, so it needn't be nearer the real one than the gap without."], "caution": "Some of these results are doubtful; see the notes after them.", "values": {"refractive_index_at_long_wavelengths": 2.46, "electronic_permittivity": 6.08, "refractive_index_at_589_nm": 2.69, "refractive_index_at_589_nm_by_polarisation": {"along a": 2.8, "along b": 2.68, "along c": 2.6}, "birefringence_at_long_wavelengths": 0.139, "birefringence_at_589_nm": 0.204, "abbe_number": null, "onset_of_direct_absorption_at_1_per_μm_eV": 2.64, "onset_above_band_gap_eV": 0.22, "onset_of_direct_absorption_at_10_per_μm_eV": 3.03, "direct_absorption_at_589_nm_per_μm": 0, "efficiency_of_an_ideal_solar_cell_0.5_μm_thick_by_direct_absorption_percent": 8.9}, "structure": {"cell": {"a": 9.764, "b": 9.772, "c": 7.682}, "sites": [["Tl", "2a", 0, 0, 0], ["Tl", "8f", 0.2571, 0.1926, 0.4383], ["Nb", "2b", 0.5, 0, 0.8949], ["S", "4c", 0.3064, 0, 0.0615], ["S", "4e", 0.5, 0.1919, 0.7274], ["Cl", "4d", 0, 0.2121, 0.7103]], "relaxed_in": "r²SCAN+rVV10", "starting_structure": "a calculated one from the Alexandria database"}, "ground_state": {"method": "r²SCAN+rVV10", "program": "dft", "energy_above_hull_meV_per_atom": 50, "magnetic_order": "none"}, "notes_on_the_results": {"notes": ["Every transition is moved up by 0.49 eV, which makes the least direct gap 2.58 eV, as in HSE06. The band gap in HSE06 is 2.42 eV, and without phonons nothing is absorbed between the two.", "The transition across r²SCAN+rVV10's least direct gap, at the zone-boundary point k = (0.5, 1, 0), is weak: its Kane energy 2|p|²/m is 0.74 eV, as a mean over polarisations (2.2 along a, 0.00 along b and 0.00 along c). The first transition at that point whose mean Kane energy is 1 eV or more lies 0.93 eV higher.", "Some polarisation reaches 1 per μm at 2.59 eV, and at 2.83 eV all of them do, a spread of 0.24 eV. By axis, it is first reached at 2.59 eV along a, 2.83 eV along b and 2.80 eV along c.", "Up to 10 eV, the mean ε₂, smoothed by 0.1 eV, has peaks of 8.6 at 4.8 eV and 8.7 at 5.4 eV.", "The mean index rises by 0.2674 from 656 to 486 nm, for an Abbe number of 6.3, which doesn't count, since the crystal absorbs at or near those wavelengths.", "Sunlight (AM1.5G) offers 7.2 mA/cm² above the band gap of 2.42 eV, of which a film 500 nm thick on a mirror, with no reflection at its front, absorbs 4.6 by direct transitions. With only the radiative loss of a perfect absorber with that gap, a film's efficiency would be 8.9%.", "Spin–orbit coupling, which is left out, narrows the least direct gap by 0.08 eV, and may move the onsets by as much."]}, "run_times": {"this_property": ["HSE06 single point with band energies (12 atoms, 32 k-points, bands at 1 k-point): 23 s on 16 vCPUs (Intel Xeon).", "r²SCAN+rVV10 single point with independent-particle optics (12 atoms, 48 k-points, 24-point k-mesh for the optics, 128 bands, k·p interpolation between the k-points): 1.7 min on 4 vCPUs (Intel Xeon).", "r²SCAN+rVV10 single point with independent-particle optics (12 atoms, 48 k-points, 1 k-point for the optics, 29 empty bands): 57 s on 4 vCPUs (Intel Xeon).", "Together these used 17 vCPU-minutes."]}}